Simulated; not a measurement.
{"subject": "A step of wet etching: the Si–Br bond of SiH(SiH₃)₂–Br, attacked in water by H₃O⁺ (hydrolysis), with 3 further water molecules", "context": "The cluster is a free molecule that stands for one site of silicon after a halogen's etch, with no lattice to hold it. The etchant is met in acid baths. Clusters and etchants are crossed systematically, so this needn't be a workable etch, and one step's rate isn't a film's etch rate.", "cluster_smiles": "[SiH3][SiH:1]([SiH3])[Br:2]", "etchant_smiles": "[OH3+:3]", "numbered_atoms": "1 is the centre, 2 leaves it, and 3 or an atom like it attacks. Protons on N, O, S and halogens are free to move, so the names are of the starting forms.", "total_charge": 1, "method": {"search": "A learned potential (OrbMol-v2), with a correction for the solvent that we fitted to DFT, searched at random for the complexes, intermediates and saddles, with protons passing directly or by way of the other molecules. It kept only paths on which the named etchant breaks the named bond, though a water may bind the centre too, and which leave the cluster's other bonds whole. So an attack by another of the molecules, on another bond or on a capping group may be faster. Most of that search ran on a quicker network that we taught to copy the potential, which then refined the lowest. All structures are closed shells, so no path by way of radicals, or of the solid's own electrons and holes, was searched.", "structures_and_vibrations": "B3LYP-D4 in PySCF, in a C-PCM continuum of water with SMD's radii (but at least 2 Å for metals), then converged the lowest candidates, followed each saddle downhill to both its ends by relaxations in short steps, and gave the vibrations, by differences of its forces. Its basis is def2-SVP on H to F, and def2-TZVP on heavier atoms without the main groups' f functions, with diffuse functions on N, chalcogens and halogens. Every structure, vibration and energy here is from DFT or beyond. ", "energies": "Final energies are single points by PySCF, in the def2-TZVPD basis with density fitting, in SMD's continuum of water at 25 °C, with SMD18's radii for Br and I and at least 2 Å for each metal. Elements past Kr have def2's scalar-relativistic core potentials, and there is no other relativity, no spin–orbit coupling and no counterpoise correction. The second continuum is C-PCM, with 1.2 times the van der Waals radii (1.32 Å for H, and at least 2.4 Å for metals) and no surface tensions. The values in a vacuum are on the same structures. There most ions with two or more negative charges don't bind their last electrons, which only the basis holds in. CCSD(T) is a composite estimate of its basis limit in a vacuum, with ωB97M-V's solvation energy added: Hartree–Fock in quadruple zeta, MP2's correlation extrapolated from triple and quadruple zeta (both by PySCF), and Psi4's DLPNO-CCSD(T) less its local MP2 in triple zeta, with its normal cut-offs, but for a tight one on pairs and looser ones on triples. The bases are jun-cc-pV(n+d)Z for H, B to F and Al to Cl, cc-pwCVnZ for the d block, and aug-cc-pwCVnZ less its highest diffuse shell for the heavier p block, with core potentials from Cu on. The d block's outer cores and the heavier p block's d shells are correlated, and other cores are frozen. On 14 small reactions of ours, the local approximation was 0.014 eV (0.6% of their mean size) from canonical CCSD(T) on average, and at most 0.04 eV (3%), and bound every complex a little too weakly.", "charges_and_bond_orders": "Charges, Wiberg's bond orders (both in intrinsic atomic orbitals) and frontier levels are ωB97M-V's in SMD. Atoms are numbered by their lines in that point's own structure, and angles are in degrees.", "free_energies": "A free energy adds to each method's energy the zero-point and thermal terms of a rigid rotor and harmonic oscillator, with Grimme's free-rotor entropy for soft modes, at 1 mol/L. Each state is the lowest arrangement that was found for it, with no symmetry number or entropy of conformers, so values are for one bond. Changes of conformer and of hydrogen bonds, the moves of protons away from an intermediate's centre or within the reactants' and products' complexes, and a metal's uptake of water are all taken to be fast.", "barriers_and_rates": "The barrier is the largest rise in free energy along the path, from the separate reactants, their complex, or any intermediate that is reached before that rise's top. B3LYP-D4, with estimated thermal terms, judges which minima off the path are so reached. But where such a minimum seemed deep enough to raise the barrier, and its way in lay within about 30 kJ/mol of that top, ωB97M-V at 25 °C settles it for all methods. Every method's barrier is along the path that is lowest by ωB97M-V, which needn't be its own lowest. Rates are Eyring's, with no tunnelling or recrossing. The continuum is that of pure water at 25 °C at every temperature, which is a rough stand-in for a hot or concentrated bath, and its own entropy is counted in the energy. Bringing molecules together costs a gas's entropy here, so a barrier from the separate reactants probably grows too fast with temperature, by roughly 15 kJ/mol in 100 K, and these rates give no reliable activation energy."}, "known_errors": "These calculations missed their check against measurements, in every method. On 31 measured rates of molecules in water, ωB97M-V's barriers are 13 kJ/mol (17%) off on average, which is over a hundredfold in rate. It orders 49 of 53 clearly different pairs of molecules' rates rightly, but its differences are about as far off as the measured ones are large. Against 19 etch rates of Si, Ge and their compounds, each taken as one site's barrier, it's 27 kJ/mol (30%) off, and orders only 16 of 21 clear pairs rightly, so it doesn't predict selectivities. Its 22 activation energies are 30 kJ/mol (51%) too low on average. No molecule tested an oxidation, fluoride's attack on Si, or any bond of Si or Ge but Si–O, and nothing tested HfO₂, ZrO₂, a low-k film or any III–V compound but AlN. H₃O⁺ has to stay beside the bond, and one of its own few waters attacks, so its barrier is probably higher than in a bath. Water's own path also runs in such a bath, so a barrier above water's doesn't mean that this etchant slows the step. In our own tests, three new searches in place of the one, with an earlier and less thorough way of following them up, moved 102 barriers by 4 kJ/mol (6%) on average, 13 of them by over 10, and by at most 26. Converging and vibrating the structures again in a triple-zeta basis on every atom moved 21 smaller cases' barriers by 1.2 kJ/mol (1.4%) on average, and by at most 4. The forces leave out the grid's response. Adding it, on a finer grid, moved 34 structures' free energies by 0.3 kJ/mol on average (0.4% of a typical barrier), and by at most 3.", "separate_reactants": {"about": "The zero of every level is the cluster alone at 1 mol/L, and the etchant together with its waters at 1 mol/L, each in the continuum.", "cluster": {"centre": "Si2", "centre's_charge": 0.34, "centre's_neighbours": [{"atoms": "Si2–Br4", "group": "Br, which leaves", "length_ang": 2.293, "bond_order": 0.87, "charge": -0.33, "hydrogen_bonds_accepted": 0}, {"atoms": "Si2–Si1", "group": "SiH₃", "length_ang": 2.345, "bond_order": 0.98, "charge": 0.41, "angle_from_the_leaving_atom": 106}, {"atoms": "Si2–Si3", "group": "SiH₃", "length_ang": 2.346, "bond_order": 0.98, "charge": 0.41, "angle_from_the_leaving_atom": 106}, {"atoms": "Si2–H8", "group": "H", "length_ang": 1.485, "bond_order": 0.94, "charge": -0.11, "angle_from_the_leaving_atom": 105}], "highest_filled_eV": -9.566, "lowest_empty_eV": 0.53}, "etchant_with_its_waters": {"molecules": "H₃O⁺ + 3 H₂O", "highest_filled_eV": -12.24, "imaginary_modes_counted_as_real_per_cm": ["30i"]}}, "mechanism": "associative: the centre takes a new group, and the bond breaks afterwards", "lowest_path_found": [{"point": "the reactants' complex", "molecules": "Si₃H₇Br + H₃O⁺ + 3 H₂O", "energy_without_thermal_terms_by_ωB97M-V_kJ_per_mol": -24.8, "centre": "Si2", "centre's_charge": 0.34, "centre's_neighbours": [{"atoms": "Si2–Br4", "group": "Br, which leaves", "length_ang": 2.318, "bond_order": 0.83, "charge": -0.36, "hydrogen_bonds_accepted": 0}, {"atoms": "Si2–Si1", "group": "SiH₃", "length_ang": 2.35, "bond_order": 0.97, "charge": 0.42, "angle_from_the_leaving_atom": 106}, {"atoms": "Si2–Si3", "group": "SiH₃", "length_ang": 2.346, "bond_order": 0.98, "charge": 0.41, "angle_from_the_leaving_atom": 103}, {"atoms": "Si2–H12", "group": "H", "length_ang": 1.479, "bond_order": 0.94, "charge": -0.11, "angle_from_the_leaving_atom": 102}]}, {"point": "held point 1", "what": "No lower saddle was found for this part, in which Si2–O5 forms. In its place this is the structure relaxed with Si2–O5 held apart, from which DFT falls to the bonded side when it's let go.", "force_left_on_that_bond_eV_per_ang": 0.06, "free_energy_at_25_C_kJ_per_mol": {"ωB97M-V": 54.6, "PBE0-D3(BJ)": 55.7, "LC-ωPBE-D3(BJ)": 56.2, "ωB97M-V in C-PCM": 68.6}, "energy_without_thermal_terms_by_ωB97M-V_kJ_per_mol": -6.0, "centre": "Si2", "centre's_charge": 0.34, "centre's_neighbours": [{"atoms": "Si2–Br4", "group": "Br, which leaves", "length_ang": 2.304, "bond_order": 0.86, "charge": -0.34, "hydrogen_bonds_accepted": 0}, {"atoms": "Si2–Si1", "group": "SiH₃", "length_ang": 2.35, "bond_order": 0.98, "charge": 0.42, "angle_from_the_leaving_atom": 107}, {"atoms": "Si2–Si3", "group": "SiH₃", "length_ang": 2.346, "bond_order": 0.98, "charge": 0.4, "angle_from_the_leaving_atom": 105}, {"atoms": "Si2–O5", "group": "OH₂", "length_ang": 3.368, "bond_order": 0, "charge": -0.82, "hydrogen_bonds_accepted": 0, "angle_from_the_leaving_atom": 160}, {"atoms": "Si2–H12", "group": "H", "length_ang": 1.481, "bond_order": 0.94, "charge": -0.1, "angle_from_the_leaving_atom": 104}]}, {"point": "intermediate 1", "what": "an adduct", "molecules": "Si₃H₉OBr + H₃O⁺ + 2 H₂O", "free_energy_at_25_C_kJ_per_mol": {"ωB97M-V": 50.6, "PBE0-D3(BJ)": 53.9, "r²SCAN-D4": 53.8, "LC-ωPBE-D3(BJ)": 55.7, "ωB97M-V in C-PCM": 65.4}, "energy_without_thermal_terms_by_ωB97M-V_kJ_per_mol": -21.7, "centre": "Si2", "centre's_charge": 0.47, "centre's_neighbours": [{"atoms": "Si2–Br4", "group": "Br, which leaves", "length_ang": 2.635, "bond_order": 0.45, "charge": -0.61, "hydrogen_bonds_accepted": 0}, {"atoms": "Si2–Si1", "group": "SiH₃", "length_ang": 2.34, "bond_order": 0.98, "charge": 0.41, "angle_from_the_leaving_atom": 87}, {"atoms": "Si2–Si3", "group": "SiH₃", "length_ang": 2.343, "bond_order": 0.98, "charge": 0.39, "angle_from_the_leaving_atom": 87}, {"atoms": "Si2–O5", "group": "OH₂", "length_ang": 1.968, "bond_order": 0.36, "charge": -0.7, "hydrogen_bonds_accepted": 0, "angle_from_the_leaving_atom": 175}, {"atoms": "Si2–H12", "group": "H", "length_ang": 1.475, "bond_order": 0.94, "charge": -0.11, "angle_from_the_leaving_atom": 88}], "imaginary_modes_counted_as_real_per_cm": ["11i"]}, {"point": "saddle 1", "what": "Between the two ends of its descents, Si2–Br4 breaks and H17 moves from O5 to O7.", "unstable_mode_per_cm": "541i", "that_mode_mostly_changes": ["O5–H17", "O7–H17"], "free_energy_at_25_C_kJ_per_mol": {"ωB97M-V": 57.3, "PBE0-D3(BJ)": 56.9, "r²SCAN-D4": 53.1, "LC-ωPBE-D3(BJ)": 59.2, "ωB97M-V in C-PCM": 70.2}, "energy_without_thermal_terms_by_ωB97M-V_kJ_per_mol": -9.1, "centre": "Si2", "centre's_charge": 0.56, "centre's_neighbours": [{"atoms": "Si2–Br4", "group": "Br, which leaves", "length_ang": 3.045, "bond_order": 0.19, "charge": -0.66, "hydrogen_bonds_accepted": 1}, {"atoms": "Si2–Si1", "group": "SiH₃", "length_ang": 2.347, "bond_order": 0.98, "charge": 0.38, "angle_from_the_leaving_atom": 78}, {"atoms": "Si2–Si3", "group": "SiH₃", "length_ang": 2.344, "bond_order": 0.98, "charge": 0.41, "angle_from_the_leaving_atom": 83}, {"atoms": "Si2–O5", "group": "OH", "length_ang": 1.783, "bond_order": 0.55, "charge": -0.77, "hydrogen_bonds_accepted": 1, "angle_from_the_leaving_atom": 169}, {"atoms": "Si2–H12", "group": "H", "length_ang": 1.473, "bond_order": 0.94, "charge": -0.12, "angle_from_the_leaving_atom": 75}], "other_changing_bonds": [{"atoms": "O5–H17", "length_ang": 1.218, "bond_order": 0.41}, {"atoms": "O7–H17", "length_ang": 1.202, "bond_order": 0.42}]}, {"point": "the products' complex", "molecules": "Si₃H₈O + Br⁻ + 2 H₃O⁺ + H₂O", "energy_without_thermal_terms_by_ωB97M-V_kJ_per_mol": -16.1, "centre": "Si2", "centre's_charge": 0.65, "centre's_neighbours": [{"atoms": "Si2–Br4", "group": "Br, which leaves", "length_ang": 4.029, "bond_order": 0, "charge": -0.72, "hydrogen_bonds_accepted": 2}, {"atoms": "Si2–Si1", "group": "SiH₃", "length_ang": 2.354, "bond_order": 0.97, "charge": 0.35}, {"atoms": "Si2–Si3", "group": "SiH₃", "length_ang": 2.355, "bond_order": 0.98, "charge": 0.38}, {"atoms": "Si2–O8", "group": "OH", "length_ang": 1.698, "bond_order": 0.69, "charge": -0.83, "hydrogen_bonds_accepted": 1}, {"atoms": "Si2–H12", "group": "H", "length_ang": 1.485, "bond_order": 0.93, "charge": -0.13}]}], "barrier": {"range_over_the_methods_kJ_per_mol": 14.4, "that_range_as_percent_of_ωB97M-V's_barrier": 25, "by_ωB97M-V_it_runs": "from the separate reactants to saddle 1", "its_parts_by_ωB97M-V_kJ_per_mol": {"energy_in_a_vacuum": 90.9, "the_continuum": -100.0, "zero_point_energy": 6.2, "thermal_enthalpy": -5.8, "minus_T_times_entropy": 66.0}, "the_same_rise_by_the_structures'_B3LYP-D4_kJ_per_mol": 65.7}, "rates": [{"celsius": 25, "barrier_by_ωB97M-V_kJ_per_mol": 57.3, "log10_of_the_rate_per_second_with_1_mol_per_L_of_etchant": {"ωB97M-V": 2.8, "PBE0-D3(BJ)": 2.8, "r²SCAN-D4": 3.0, "LC-ωPBE-D3(BJ)": 2.4, "ωB97M-V in C-PCM": 0.5}, "log10_of_the_dilute_rate_constant_from_the_separate_reactants_by_ωB97M-V_L_per_mol_s": 2.8}, {"celsius": 80, "barrier_by_ωB97M-V_kJ_per_mol": 69.1, "log10_of_the_rate_per_second_with_1_mol_per_L_of_etchant": {"ωB97M-V": 2.6, "PBE0-D3(BJ)": 2.7, "r²SCAN-D4": 3.1, "LC-ωPBE-D3(BJ)": 2.4, "ωB97M-V in C-PCM": 0.7}}, {"celsius": 160, "barrier_by_ωB97M-V_kJ_per_mol": 86.1, "log10_of_the_rate_per_second_with_1_mol_per_L_of_etchant": {"ωB97M-V": 2.6, "PBE0-D3(BJ)": 2.6, "r²SCAN-D4": 3.1, "LC-ωPBE-D3(BJ)": 2.3, "ωB97M-V in C-PCM": 1.0}}], "net_reaction": {"about": "That bond's reaction with the neutral reagent, between separate molecules in the continuum with no explicit water, each at 1 mol/L but for water, which is pure. Against eight measured equilibria, ωB97M-V's net reactions are 28 kJ/mol (109%) too favourable for the four in which HF replaces a borate's OH, and 6 (47%) off on average for the rest.", "smiles": "O + [SiH3][SiH]([SiH3])Br >> Br + O[SiH]([SiH3])[SiH3]", "free_energy_at_25_C_kJ_per_mol": {"ωB97M-V": 19.3, "PBE0-D3(BJ)": 26.2, "r²SCAN-D4": 17.7, "LC-ωPBE-D3(BJ)": 21.7, "CCSD(T)": 22.3, "ωB97M-V in C-PCM": 12.8}, "energy_without_thermal_terms_by_ωB97M-V_kJ_per_mol": 35.5}, "other_saddles_or_held_points": {"about": "These are the structures' own B3LYP-D4 energies, with no thermal terms, above the reactants' complex. None is on the paths above.", "list": [{"between": ["the reactants' complex", "an adduct"], "is_a_saddle": true, "energy_kJ_per_mol": 24.5, "changing_bonds_ang": ["Si–Br 2.73", "Si–O 1.91", "O–H 1.22", "O–H 1.20"]}]}, "starts_in_the_search": 12561, "series": ["Si–Br, with H or SiH₃ on the centre, in which what changes is the number of SiH₃ groups on the centre", "SiH(SiH₃)₂–Br with each etchant"], "structures_ang": {"the separate cluster": ["Si -1.070 0.109 1.702", "Si 0.748 0.381 0.246", "Si 0.482 -0.657 -1.841", "Br 0.914 2.629 -0.170", "H -1.217 -1.329 2.048", "H -2.302 0.583 1.023", "H -0.848 0.899 2.940", "H 2.032 0.007 0.890", "H 0.410 -2.129 -1.657", "H 1.629 -0.319 -2.721", "H -0.778 -0.173 -2.461"], "the reactants' complex": ["Si -1.654 3.076 0.350", "Si -0.443 1.345 1.379", "Si 1.668 0.906 0.455", "Br 0.077 2.088 3.513", "O -0.366 -2.192 -0.798", "O -1.389 0.178 -1.116", "O 1.852 -2.296 -2.090", "O 0.173 -2.572 1.690", "H -3.088 2.703 0.241", "H -1.536 4.320 1.152", "H -1.112 3.330 -1.010", "H -1.252 0.136 1.650", "H 2.494 2.131 0.601", "H 1.580 0.548 -0.983", "H 2.315 -0.206 1.199", "H -0.780 -1.273 -0.934", "H -0.151 -2.314 0.197", "H 0.513 -2.227 -1.325", "H -2.357 0.140 -1.189", "H -1.089 0.584 -1.946", "H 2.196 -1.401 -2.252", "H 1.760 -2.695 -2.971", "H -0.454 -2.099 2.262", "H 1.043 -2.209 1.924"], "held point 1": ["Si 1.987 -2.295 0.839", "Si 2.056 -0.646 -0.833", "Si 0.152 -0.586 -2.203", "Br 3.782 -1.202 -2.254", "O 0.452 0.423 1.929", "O -2.151 -0.605 1.217", "O -0.126 2.676 0.202", "O -2.448 1.648 0.080", "H 2.823 -1.901 2.001", "H 0.590 -2.533 1.276", "H 2.525 -3.558 0.268", "H 2.434 0.693 -0.324", "H -1.070 -0.364 -1.394", "H 0.284 0.500 -3.209", "H 0.043 -1.891 -2.903", "H -0.398 -0.031 1.782", "H 0.375 1.233 1.390", "H -2.117 -1.353 0.597", "H -2.833 -0.833 1.871", "H -2.721 1.522 -0.848", "H 0.359 2.717 -0.639", "H -0.122 3.582 0.554", "H -2.366 0.713 0.519", "H -1.511 2.093 0.082"], "intermediate 1": ["Si 1.968 -2.422 1.006", "Si 1.784 -0.480 -0.285", "Si 0.357 -0.434 -2.142", "Br 3.582 -1.550 -1.888", "O 0.558 0.395 0.981", "O -1.928 -0.654 1.166", "O -0.403 2.792 0.167", "O -2.681 1.620 0.251", "H 3.352 -2.563 1.526", "H 1.035 -2.399 2.168", "H 1.639 -3.604 0.172", "H 2.718 0.643 -0.078", "H -0.979 0.132 -1.800", "H 0.942 0.396 -3.227", "H 0.154 -1.816 -2.646", "H -0.311 -0.063 1.138", "H 0.318 1.331 0.745", "H -2.076 -1.416 0.580", "H -2.296 -0.903 2.030", "H -3.062 1.528 -0.642", "H -0.099 3.056 -0.718", "H -0.323 3.584 0.726", "H -2.450 0.680 0.599", "H -1.799 2.145 0.172"], "saddle 1": ["Si 0.189 -1.097 -1.798", "Si 0.368 0.926 -0.622", "Si 0.468 2.885 -1.905", "Br -2.546 0.969 -1.503", "O 1.950 0.801 0.192", "O -2.760 -0.566 1.197", "O 1.903 -0.752 2.045", "O -0.622 -1.802 1.926", "H 1.520 -1.773 -1.786", "H -0.191 -0.872 -3.214", "H -0.784 -2.019 -1.159", "H -0.403 1.026 0.629", "H 0.054 2.609 -3.302", "H -0.403 3.940 -1.329", "H 1.868 3.396 -1.925", "H 2.754 0.713 -0.348", "H 1.981 0.014 1.121", "H -1.874 -1.029 1.465", "H -2.987 0.082 1.891", "H -2.662 -0.057 0.312", "H 2.547 -1.472 1.922", "H 0.999 -1.173 2.040", "H -0.820 -2.168 2.806", "H -0.550 -2.581 1.345"], "the products' complex": ["Si -1.144 0.596 1.650", "Si -1.781 0.453 -0.611", "Si -3.275 -1.325 -0.997", "Br 0.613 -2.693 -1.385", "O 2.167 -1.574 1.057", "O 2.694 0.931 0.801", "O 1.628 1.742 -1.434", "O -0.406 0.298 -1.596", "H -2.336 0.896 2.487", "H -0.555 -0.692 2.103", "H -0.133 1.670 1.848", "H -2.391 1.738 -1.039", "H -3.269 -1.712 -2.432", "H -4.643 -0.870 -0.627", "H -2.931 -2.507 -0.169", "H 1.633 -1.918 0.249", "H 1.610 -1.687 1.852", "H 2.366 -0.569 0.950", "H 3.656 1.080 0.840", "H 2.321 1.427 1.552", "H 1.393 2.687 -1.386", "H 2.070 1.481 -0.556", "H -0.032 -0.626 -1.638", "H 0.744 1.175 -1.521"]}, "run_times": ["search by a learned potential (OrbMol-v2) plus a model of solvation (24 atoms): 1,001 s on 32 vCPUs (AMD EPYC).", "convergence of saddles, with the descents to their ends, by B3LYP-D4 in C-PCM water, in PySCF, 5 runs (24 atoms): 411 to 775 s each on 8 vCPUs (AMD EPYC, Intel Xeon).", "relaxation of the lowest candidates by B3LYP-D4 in C-PCM water, in PySCF, 3 runs (24 atoms): 381 to 516 s each on 8 vCPUs (AMD EPYC).", "vibrations by B3LYP-D4 in C-PCM water, in PySCF, 5 runs (24 atoms): 477 to 679 s each on 16 vCPUs (AMD EPYC, Intel Xeon).", "search by a learned potential (OrbMol-v2) plus a model of solvation, 3 runs (11 to 13 atoms): 17 to 310 s each on 16 vCPUs (AMD EPYC).", "relaxation of the lowest candidates by B3LYP-D4 in C-PCM water, in PySCF, 5 runs (2 to 13 atoms): 16 to 125 s each on 4 vCPUs (AMD EPYC, Intel Xeon).", "vibrations by B3LYP-D4 in C-PCM water, in PySCF, 5 runs (2 to 13 atoms): 7 to 242 s each on 4 vCPUs (AMD EPYC, Intel Xeon).", "search by a learned potential (OrbMol-v2) plus a model of solvation, 2 runs (2 to 3 atoms): 10 to 18 s each on 4 vCPUs (AMD EPYC).", "def2-TZVPD single points in PySCF, in four functionals in SMD water, and in ωB97M-V also in C-PCM and a vacuum, 10 runs (2 to 24 atoms): 16 to 708 s each on 4 vCPUs (AMD EPYC, Intel Xeon)."]}